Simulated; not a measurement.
{"formula": "Ba3FeTa2O9", "space_group": "C2/m", "property": "band gap and magnetic moments under pressure", "method": {"name": "r²SCAN+U (U = 2.5 eV on Fe), from cells of slightly less and more volume with the shape and atoms relaxed, at 0 K", "program": "dft", "known_error": "In our tests of r²SCAN on nine mostly stiff crystals without moments, the gap's dE/d ln V was on average 1.0 eV from the measured one and its dE/dP 7 meV per GPa, though a soft crystal's error per GPa can be many times that, and those tests say nothing of a magnet's slopes."}, "notes": ["The slopes leave out spin–orbit coupling, which can change them.", "The remaining notes are on the crystal's structure and ground state.", "In our tests on oxides, the gap in r²SCAN with a U missed measured ones by 0.5 eV on average, and was about as often too wide as too narrow.", "r²SCAN+U can choose the wrong magnetic order, or give one to a crystal that really has none.", "With a U, an order of the d orbitals can distort a crystal far more than it really does."], "caution": "Some of these results are doubtful; see the notes after them.", "structure": {"cell": {"a": 10.09, "b": 5.759, "c": 7.159, "beta": 90.31}, "sites": [["Ba", "2a", 0, 0, 0], ["Ba", "4i", 0.3346, 0, 0.6615], ["Fe", "2c", 0, 0, 0.5], ["Ta", "4i", 0.3334, 0, 0.174], ["O", "2b", 0, 0.5, 0], ["O", "4e", 0.25, 0.25, 0], ["O", "4i", 0.1751, 0, 0.3213], ["O", "8j", 0.0858, 0.2572, 0.6786]], "relaxed_in": "r²SCAN+U (U = 2.5 eV on Fe)", "starting_structure": "a calculated one, made by putting other elements into a structure from the Materials Project or the Crystallography Open Database and relaxing it with the learned potential PET-OMat"}, "values": {"gap_slope_with_pressure_meV_per_GPa": null, "gap_slope_with_log_volume_eV": null, "least_direct_gap_slope_with_log_volume_eV": null, "log_moment_slope_with_log_volume": null, "hydrostatic_bulk_modulus_GPa": null}, "ground_state": {"method": "r²SCAN+U", "program": "dft", "energy_above_hull_meV_per_atom": 0, "band_gap_eV": 1.96, "band_gap_with_spin_orbit_eV": 1.91, "magnetic_order": "antiferromagnetic"}, "notes_on_the_results": {"notes": ["Under pressure the cell has a strain that costs next to nothing, so no slope is given.", "Its elastic constants didn't settle whether the structure is mechanically stable, and these results are for it with its symmetry kept.", "The remaining notes are on the crystal's structure and ground state.", "The crystal's structure is within 0.1 Å of space group P-3m1.", "The crystal's relaxation began in space group P-3m1 with 15 atoms in the primitive cell, and didn't keep that symmetry.", "The lowest calculated mixture of competing phases rests on the fitted energy of Fe, with which that metal's compounds are usually off by 0.1 eV for each of its atoms, and seldom by over 0.3. Alloys and other metal-rich compounds of Fe are left out in r²SCAN+U, and one of them might lower the mixture."]}, "run_times": {"this_property": ["r²SCAN+U relaxation in a fixed cell, 7 runs (30 atoms, 90 k-points, spin-polarised): from 53 s (1 step) to 7.0 min (14 steps) on 16 vCPUs (AMD EPYC), summing to 27 min."]}}